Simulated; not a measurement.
{"formula": "Mg8Rh2Ag", "space_group": "Cmmm", "property": "optical response and colour of a metal", "method": {"name": "r²SCAN", "program": "dft", "known_error": "In our tests on 21 metals, its reflectance near 633 nm missed the measured one by 4 percentage points in the median, but by 19 to 28 in copper, TiN and AuAl₂, and in an earlier test by 38 in VN."}, "notes": ["The spectrum is that of independent particles, without local fields or spin–orbit coupling. The free electrons' damping isn't calculated, but taken as 0.1 eV. The transitions between bands are smeared by 0.1 eV, and their lifetimes, which would smooth peaks and dips, are left out.", "A reflectance is a flat surface's at normal incidence, and the colour is that of its mirror reflection in daylight. They and ε are means over polarisations. The film is free-standing and has that mean ε, and the sunlight is AM1.5G. The sphere is far smaller than the wavelength, and a value for a range is a mean over photon energy. The dip is the lowest clear local minimum from 390 to 750 nm, and its place is only rough.", "The lowest plasmon is taken as the first energy at which ε₁ rises through zero with an ε₂ under 2, or under 5 if that zero is sharp. The strongest peak of energy loss can lie far higher. Over 8 eV ε₁ often grazes zero, so the plasmon can be many eV wide, and another zero could have counted. Its energy hasn't been tested against measurement."], "structure": {"cell": {"a": 8.401, "b": 11.015, "c": 4.483}, "sites": [["Mg", "4g", 0.3366, 0, 0], ["Mg", "4i", 0, 0.2583, 0], ["Mg", "8q", 0.1754, 0.1356, 0.5], ["Rh", "4j", 0, 0.3797, 0.5], ["Ag", "2a", 0, 0, 0]], "relaxed_in": "r²SCAN", "starting_structure": "a calculated one from the Alexandria database"}, "values": {"unscreened_plasma_energy_of_free_electrons_eV": 4.67, "least_unscreened_plasma_energy_over_polarisations_eV": 3.95, "polarisation_of_plasmon_and_onset": "along c", "lowest_plasmon_eV": 12.14, "interband_onset_eV": null, "reflectance_percent": {"450 nm": 58, "550 nm": 57, "633 nm": 59, "650 nm": 59}, "permittivity_at_633_nm": {"ε1": -6.2, "ε2": 15}, "dip_in_reflectance": {"wavelength_nm": 520, "reflectance_percent": 56}, "interband_ε2": {"0.5 eV": 87, "0.75 eV": 56, "1 eV": 31, "1.25 eV": 20, "1.5 eV": 16, "2 eV": 15, "3 eV": 11, "5 eV": 3.4}, "plasmonic_quality_−ε1/ε2_at_633_nm": 0.41, "colour_CIELAB": {"L*": 80, "a*": 2, "b*": -1, "C*": 2}, "sunlight_absorbed_by_an_opaque_piece_percent": 33, "daylight_through_a_10_nm_film_percent": 28, "width_of_hyperbolic_range_eV": 0.0, "absorption_of_a_small_sphere_in_water_um2_per_um3": {"400 to 700 nm": 19, "700 to 1350 nm": 5.4}, "mean_interband_ε2_from_800_to_2500_nm": 39}, "ground_state": {"method": "r²SCAN", "program": "dft", "energy_above_hull_meV_per_atom": 67, "magnetic_order": "none"}, "notes_on_the_results": {"notes": ["The free electrons' plasma energy is 4.67 eV (4.1 along a, 3.9 along b and 5.7 along c). The plasmon is given for light polarised along c, where the crystal conducts best. With the transitions between bands, the lowest plasmon lies at 12.14 eV, where that polarisation's ε₁ rises through zero and ε₂, with the free electrons' part, is 0.72.", "For light polarised along c, the ε₂ of the transitions between bands is already over 1 at 0.3 eV, the lowest energy that is looked at, so no onset is given. A clear window, in which it stays under 1 just above the plasmon, is looked for only where the plasmon lies under 5 eV.", "At 633 nm, by axis, ε is −2.5 + 14i along a, −6.6 + 19i along b and −9.3 + 12i along c. Depending on the polarisation, it reflects 52% along a, 60% along b and 65% along c, a contrast of 13 points.", "The absorption of a small sphere of it in water has no strong, clear peak between 0.5 and 5 eV, but rises to 151 μm² per μm³ by 5 eV. The sphere's plasmon needs ε₁ near −3.5 and a small ε₂."]}, "run_times": {"this_property": ["r²SCAN single point with independent-particle optics (11 atoms, 288 k-points, 144-point k-mesh for the optics, 140 bands, k·p interpolation between the k-points): 2.9 min on 4 vCPUs (Intel Xeon)."]}}